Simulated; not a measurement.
{"formula": "KSCN", "space_group": "Pbcm", "property": "Seebeck coefficient against doping and temperature", "of": {"carriers": "electrons"}, "method": {"name": "Boltzmann equation at a constant relaxation time, on r²SCAN's bands with spin–orbit coupling", "program": "The DFT code and BoltzTraP2 26.3.1", "known_error": "In our only tests with gaps over 1 eV in r²SCAN, on three oxides and TiCoSb, whose gaps reach 2.2 eV, it fell short of all 14 measured coefficients, typically by a third."}, "notes": ["BoltzTraP2 interpolated the bands from 152 k-points that symmetry leaves distinct, and misses further points near the edges by about 2 meV.", "Each mass is that of one parabolic band with as many electrons and the same conductivity or Seebeck coefficient.", "The values without an axis are for grains of all orientations side by side.", "While one sign of carrier conducts, the coefficient depends on how the relaxation time changes with energy, and not on its length. The second set of values has scattering in proportion to the density of states, which in doped crystals missed measurements by more, nearly always falling short, and sometimes had the wrong sign.", "The highest power factor is sought among the dopings of 10¹⁷ to 10²¹ per cm³ that give the coefficient the carriers' own sign, and leave the Fermi level within 0.5 eV of the gap.", "Doping only moves the Fermi level in the static crystal's bands, which is crude at 10²¹ per cm³. Phonon drag and polarons are left out, and whether the crystal can be so doped or so heated isn't calculated.", "The remaining notes are on the crystal's structure and ground state.", "The gap in r²SCAN is typically 20 to 30% too narrow, by our tests."], "structure": {"cell": {"a": 6.696, "b": 6.665, "c": 7.517}, "sites": [["K", "4c", 0.1967, 0.25, 0], ["C", "4d", 0.2313, 0.7102, 0.25], ["N", "4d", 0.1104, 0.5813, 0.25], ["S", "4d", 0.3975, 0.8887, 0.25]], "relaxed_in": "r²SCAN", "starting_structure": "a calculated one from the Materials Project"}, "values": {"net_doping_per_cm3": [1e+18, 1e+19, 1e+20, 1e+21], "seebeck_coefficient_microvolt_per_K": {"300 K": [-580, -383, -199, -68], "600 K": [-680, -482, -287, -114], "900 K": [-728, -530, -333, -145]}, "seebeck_coefficient_with_scattering_by_density_of_states_microvolt_per_K": {"300 K": [-504, -309, -136, -38], "600 K": [-612, -414, -224, -69], "900 K": [-668, -470, -275, -95]}, "seebeck_coefficient_by_axis_microvolt_per_K": {"a": {"300 K": [-582, -385, -202, -68], "600 K": [-682, -484, -289, -114], "900 K": [-729, -530, -334, -145]}, "b": {"300 K": [-579, -382, -197, -66], "600 K": [-677, -479, -285, -112], "900 K": [-725, -526, -330, -141]}, "c": {"300 K": [-577, -381, -198, -69], "600 K": [-680, -483, -289, -118], "900 K": [-733, -535, -338, -153]}}, "conductivity_over_relaxation_time_1e18_per_ohm_m_s": {"300 K": [0.029, 0.29, 2.8, 25], "600 K": [0.026, 0.26, 2.6, 23], "900 K": [0.023, 0.23, 2.2, 20]}, "conductivity_over_relaxation_time_by_axis_1e18_per_ohm_m_s": {"a": {"300 K": [0.032, 0.32, 3.2, 29], "600 K": [0.03, 0.3, 2.9, 27], "900 K": [0.026, 0.26, 2.6, 23]}, "b": {"300 K": [0.038, 0.38, 3.7, 32], "600 K": [0.034, 0.34, 3.3, 29], "900 K": [0.029, 0.29, 2.9, 25]}, "c": {"300 K": [0.017, 0.17, 1.6, 14], "600 K": [0.015, 0.15, 1.5, 13], "900 K": [0.013, 0.13, 1.3, 12]}}, "fermi_level_above_the_conduction_band_bottom_eV": {"300 K": [-0.1, -0.04, 0.03, 0.16], "600 K": [-0.27, -0.15, -0.03, 0.15], "900 K": [-0.47, -0.29, -0.11, 0.11]}, "conductivity_mass_in_electron_masses": {"300 K": [0.98, 0.98, 1.0, 1.1], "600 K": [1.1, 1.1, 1.1, 1.2], "900 K": [1.2, 1.2, 1.3, 1.4]}, "seebeck_mass_in_electron_masses": {"300 K": [1.9, 2.0, 2.1, 2.3], "600 K": [2.1, 2.1, 2.1, 2.1], "900 K": [2.0, 2.0, 2.0, 1.9]}, "highest_power_factor_over_relaxation_time_1e10_W_per_m_K2_s": {"300 K": 13, "600 K": 32, "900 K": 43}, "doping_at_that_power_factor_per_cm3": {"300 K": 3e+20, "600 K": 6e+20, "900 K": 7e+20}, "seebeck_coefficient_at_that_power_factor_microvolt_per_K": {"300 K": -126, "600 K": -154, "900 K": -175}, "gap_of_these_bands_eV": 4.51}, "ground_state": {"method": "r²SCAN", "program": "dft", "energy_above_hull_meV_per_atom": 34, "magnetic_order": "none"}, "notes_on_the_results": {"notes": ["The bands have a gap of 4.51 eV, against a gap of 4.51 eV without spin–orbit coupling.", "Within 0.3 eV of their bottom, the conduction bands have minima at the zone-boundary point k = (0.5, 0.5, 0) (one valley, shared by 2 bands) and at Γ (one valley, 0.04 eV higher). Here k is in the reciprocal axes of the conventional cell. Valleys with a barrier of under 15 meV between them count as one."]}, "run_times": {"this_property": ["r²SCAN+SOC single point with band energies, 3 runs (16 atoms, 36 k-points): from 17 s (bands at 30 k-points) to 1.7 min (bands at 117 k-points) on 16 vCPUs (Intel Xeon), summing to 2.4 min.", "BoltzTraP2, band interpolation and Boltzmann transport (16 atoms, 16 bands, 152 irreducible k-points): 5 s on 4 vCPUs (AMD EPYC).", "BoltzTraP2, band interpolation and search for valleys (16 atoms, 16 bands, 152 irreducible k-points): 3 s on 4 vCPUs (AMD EPYC).", "Together these used 39 vCPU-minutes."]}}